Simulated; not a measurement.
{"formula": "HfTiN2", "space_group": "P6_3/mmc", "property": "orbital make-up of the electronic states", "method": {"name": "r²SCAN, with Löwdin's projections of the states", "program": "our DFT code", "known_error": "In our tests on 61 crystals, our DFT code and VASP agreed within 0.05 eV on a centre and 1 point on a share nine times in ten, but another choice of orbitals often changes a share by 10 to 60% of itself, and typically moves a centre by 0.1 eV, or by 0.3 for an early metal's d and 0.7 for a metal's p."}, "notes": ["Our DFT code projects the states on free atoms' orbitals, made orthogonal by Löwdin's method, and our own script averages over energy, so counts and shares are approximate.", "A shell's centre is the mean energy of the middle 80% of its filled states, over all its element's atoms, and its marks are the means around their 10% and 90% points. Its count includes its share of the bonds, so a formally empty shell has one too.", "What a shell has below the lowest energy that is counted, as in the 2s bands of N, O and F, is left out, so its count can be short.", "Energies are from the Fermi level, and states are counted down to −12 eV. A shell may have gaps between its marks, so its centre is a mean and needn't be a level. Weight in a distant band can pull a mark far out, and the centre too.", "Densities of states are of both spins, and are converged to about 5%, except beside narrow peaks and in dips. Those at the Fermi level are averaged over about 0.1 eV, so beside a steep edge they take in its tail.", "The rest of the states lies in shells that aren't named, such as most elements' outer s, or in no orbital, as between the atoms. Most metals' empty p shells aren't projected on, so their neighbours' counts and shares take in part of that weight.", "These states are calculated without spin–orbit coupling, which would split Hf 5d."], "caution": "The crystal's structure or ground state is in some doubt; see the notes after the results.", "structure": {"cell": {"a": 3.094, "c": 10.312}, "sites": [["Hf", "2a", 0, 0, 0], ["Ti", "2c", "1/3", "2/3", 0.25], ["N", "4f", "1/3", "2/3", 0.6231]], "relaxed_in": "r²SCAN", "starting_structure": "a calculated one from the Alexandria database"}, "values": {"filled_shells": {"Hf 5d": {"electrons_per_atom": 2.3, "centre_eV": -5.48, "lower_mark_eV": -7.6, "upper_mark_eV": -1.7}, "Ti 3d": {"electrons_per_atom": 2.6, "centre_eV": -3.13, "lower_mark_eV": -6.5, "upper_mark_eV": -0.5}, "N 2p": {"electrons_per_atom": 4.1, "centre_eV": -5.56, "lower_mark_eV": -7.4, "upper_mark_eV": -3.7}}, "states_at_the_fermi_level_per_eV_per_atom": 0.034, "mean_states_per_eV_per_atom_in_ranges_from_the_fermi_level": {"−1.5 to 0 eV": 0.25, "−0.3 to 0 eV": 0.077, "0 to 0.3 eV": 0.048, "0 to 1.5 eV": 0.42}, "shares_at_the_fermi_level_percent": {"Ti 3d": 56, "Hf 5d": 25, "N 2p": 15, "the rest": 4}, "states_at_the_fermi_level_per_eV_per_atom_of_its_element": {"Hf 5d": 0.034, "Ti 3d": 0.077, "N 2p": 0.01}}, "ground_state": {"method": "r²SCAN", "program": "our DFT code", "energy_above_hull_meV_per_atom": 51, "magnetic_order": "none"}, "notes_on_the_results": {"notes": ["Within 1.5 eV of the Fermi level the density of states, per eV and atom and averaged over about 0.1 eV, is highest (0.76) at +1.10 eV. Within 1.5 eV of the Fermi level it is lowest (0.025) at +0.05 eV.", "The remaining notes are on the crystal's structure and ground state.", "Another structure of this formula, one from Alexandria in space group I4_1/amd, lies 12 meV per atom below the crystal.", "The ground state's bands, in r²SCAN, touch or overlap only slightly, and that functional can close a real gap."]}, "run_times": {"this_property": ["Our DFT code, r²SCAN single point with density of states (8 atoms, 676 k-points, 4,032-point k-mesh for the density of states): 41 s on 4 vCPUs (Intel Xeon)."]}}